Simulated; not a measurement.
{"formula": "BaCuF5", "space_group": "C2/m", "property": "magnetic ordering temperature, exchange couplings and magnons", "method": {"name": "r²SCAN fit to collinear orders' energies, with a classical Monte Carlo", "program": "The DFT code and UppASD 6.0.2", "known_error": "Our tests had too few crystals with such spins to give its error."}, "notes": ["These values belong to the calculated collinear order, which may well not be the real one, and another order would have others.", "The couplings are from the energies of collinear orders, with the relaxed crystal held. 18 runs were made, in cells of up to 56 atoms. The k-meshes have 12 to 30 points.", "The Curie–Weiss temperature is much rougher than an ordering temperature, and can have the wrong sign where couplings compete.", "With the same couplings, quantum spins S would have mean-field and Curie–Weiss temperatures (S + 1)/S times as large as these classical ones.", "The remaining notes are on the crystal's structure and ground state.", "r²SCAN can choose the wrong magnetic order, or give one to a crystal that really has none."], "caution": "Some of these results are doubtful; see the notes after them.", "structure": {"cell": {"a": 8.918, "b": 3.942, "c": 5.884, "beta": 113.29}, "sites": [["Ba", "2a", 0, 0, 0], ["Cu", "2d", 0, 0.5, 0.5], ["F", "2c", 0, 0, 0.5], ["F", "4i", 0.3372, 0, 0.1781], ["F", "4i", 0.3609, 0, 0.6664]], "relaxed_in": "r²SCAN", "starting_structure": "a guess, made by putting other elements into another crystal's structure, and relaxing or resizing it with learned potentials"}, "values": {"neel_temperature_K": null}, "ground_state": {"method": "r²SCAN", "program": "dft", "energy_above_hull_meV_per_atom": 25, "magnetic_order": "antiferromagnetic"}, "notes_on_the_results": {"notes": ["This fit gave KCuF₃ five times its measured temperature, so with spins on Cu none of the figures below is given as a value.", "They are fitted to E = −Σ J e·e over pairs of unit vectors, so a positive J favours parallel spins. There are 10 couplings, out to 7.9 Å, which take in those of longer bonds. Of the couplings, 3 are too small to tell from none, and taken as none. The fit has no separate term for one bond within that reach, at 7.41 Å, so its coupling is either missing or taken in by others. The fit misses the energies by 0.13 meV per spin, where those energies span 160 meV per spin. The spins are Cu 1.9 μB, by the orders' net moments.", "The chief couplings in meV, each with the first atom's number of such neighbours and how their spins lie: Cu–Cu −80.5 (2 at 3.94 Å, opposed), +0.46 (2 at 4.88 Å, opposed), −0.48 (2 at 5.88 Å, opposed), −0.35 (2 at 6.14 Å, opposed), −0.31 (2 at 6.14 Å, parallel), −0.15 (2 at 7.41 Å, parallel), −5.6 (2 at 7.88 Å, parallel).", "All of one atom's couplings add up to: Cu +150 meV. In such a sum each counts as positive where it favours this order. In the model, parallel spins lie 162 meV per spin above this order, with the structure held.", "Cooled in UppASD, the model ends in another collinear order, 1.1 meV per spin below this order. That gain is 1.5% of the cooled state's energy. In that state the Cu–Cu pairs at 4.88 Å that are opposed in this order have a mean cosine of +1.00, and the Cu–Cu pairs at 6.14 Å that are opposed in this order have a mean cosine of +1.00.", "In a classical Monte Carlo (UppASD) the cooled state orders at 85 K, against 587 K in mean field. That state isn't the collinear order that was calculated. Its couplings of over a twentieth of the strongest join the spins only into chains. The Monte Carlo's figure then rests on what little holds the order together, and on the shape of the sample that was simulated, so it isn't given as a value. Whether and where the real crystal orders would also depend on quantum fluctuations and on the anisotropy, which is left out. The Curie–Weiss temperature is −672 K for these classical spins.", "The remaining notes are on the crystal's structure and ground state.", "The crystal's relaxation began in space group C2/c with 14 atoms in the primitive cell, and ended within 0.03 Å of the higher symmetry of space group C2/m.", "Without a U, the gap in r²SCAN of a compound with moments on an open d shell can be several times too narrow."]}, "run_times": {"this_property": ["r²SCAN single point, 18 runs (spin-polarised): from 10 s (28 atoms, 30 k-points) to 35 s (56 atoms, 16 k-points) on 16 vCPUs (AMD EPYC), summing to 6.5 min.", "UppASD, classical Heisenberg Monte Carlo temperature scan with the model's ground state (4 spins and 28 couplings per cell, supercells of some thousands of spins): 59 s on 16 vCPUs (AMD EPYC).", "Together these used 2.0 vCPU-hours."]}}